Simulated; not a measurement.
{"material": "amorphous Ca₀.₉Al₀.₁O₁.₀₅ on GaN", "family": "amorphous insulators on GaN and silicon carbide", "design": {"channel": "GaN", "host": "Ca", "guest": "Al", "share": 0.1, "nitrogen": 0}, "what": "one cell of amorphous Ca₀.₉Al₀.₁O₁.₀₅", "formula": "Al6Ca49O58", "method": "Quenched from the melt with the learned potential PET-MAD, which also gave the vibrations, and relaxed with its cell in r²SCAN (our DFT code). The gap with vibrations is from one snapshot, so its difference from the gap at rest is noisy. A gap is at Γ. It passes over one filled level for every 20 anions, and up to as many empty ones that are spread over fewer than ten atoms. The optical permittivity is from r²SCAN in VASP.", "check_against_measurements": {"summary": "Barriers for holes were compared with 18 photoemission values from three groups, mostly of simple oxides on GaN. A change of insulator within one group's values was 0.63 eV off, against 1.03 eV for predicting no change, but among the metal oxides alone it was hardly better than predicting no change. Barriers for electrons failed the same check (1.6 eV off, no better than no change), and oxynitrides, the interface's own dipole and the other properties are unchecked.", "properties": {"barrier for holes": {"bar": "missed, with an error in a change of 0.63 eV, where 0.5 was allowed and predicting no change gives 1.03", "least_change_taken_as_resolved": "0.65 eV"}}, "failed": {"barrier for electrons": "an error in a change of 1.63 eV, against a bar of 0.50 and 1.60 for predicting no change"}}, "known_limit": "Against 12 measured cases on GaN and SiC, ten of this method's conduction edges were within about 0.8 eV, as often high as low. MgO's was about 3 eV too low, and that of an oxide of Al and Ti 1.5 eV too high. So a change in the barrier for electrons between insulators was no better than predicting none.", "caveats": ["By our own rule, a cell is partly crystallised if its cations' strongest Bragg peak is over half a perfect crystal's. Glassy ones have 0.15 to 0.4 of it, and some lie between.", "The hybrid's gaps of these glasses can miss those of real films by about 2 eV either way. Silica's is 9.9 eV against a measured 8.9 (Afanas'ev and Stesmans, 2000), and MgO's barriers on GaN are 2.3 eV for holes and 0.1 for electrons, against a measured 1.2 and 2.8 (Supardan and colleagues, 2019)."], "quench_ps": 14.1, "partly_crystallised": false, "gap_ev": {"r2scan": 3.109, "hse06": 4.053, "dielectric_dependent_pbe0": 5.339, "dielectric_dependent_pbe0_with_vibrations": 5.338}, "cations": {"Al": {"anions_around": 4.0, "median_bond_angstrom": 1.771}, "Ca": {"anions_around": 5.163, "median_bond_angstrom": 2.342}}, "largest_force_left_ev_angstrom": 0.043, "structure_from_learned_potential": {"lattice_angstrom": [[12.237, 0.0, 0.0], [0.0, 12.237, 0.0], [0.0, 0.0, 12.237]], "sites_fractional": [["Ca", 0.7198, 0.9013, 0.9396], ["Ca", 0.5182, 0.5408, 0.5798], ["Ca", 0.3823, 0.2899, 0.6295], ["Al", 0.3088, 0.2058, 0.1731], ["Ca", 0.998, 0.2357, 0.2401], ["O", 0.4216, 0.7478, 0.1742], ["O", 0.1615, 0.4524, 0.7033], ["O", 0.9828, 0.031, 0.2317], ["Ca", 0.7608, 0.7436, 0.6946], ["Ca", 0.8064, 0.604, 0.8993], ["O", 0.0201, 0.4236, 0.1604], ["O", 0.6206, 0.1029, 0.2268], ["Ca", 0.16, 0.3804, 0.5177], ["O", 0.9336, 0.1233, 0.5422], ["O", 0.8793, 0.2338, 0.0869], ["O", 0.6049, 0.3887, 0.4236], ["O", 0.2122, 0.5485, 0.978], ["O", 0.6315, 0.4292, 0.6641], ["O", 0.3595, 0.826, 0.9045], ["Al", 0.1357, 0.0129, 0.839], ["O", 0.9339, 0.2616, 0.8296], ["Ca", 0.4321, 0.3713, 0.3656], ["Al", 0.1409, 0.7753, 0.1962], ["Ca", 0.5053, 0.9796, 0.5642], ["Ca", 0.5041, 0.4216, 0.0969], ["Ca", 0.7569, 0.7453, 0.4275], ["Ca", 0.8017, 0.0827, 0.1486], ["O", 0.8436, 0.5677, 0.7104], ["Ca", 0.2756, 0.5742, 0.3624], ["Ca", 0.1177, 0.0949, 0.563], ["O", 0.3624, 0.3041, 0.0823], ["Ca", 0.0738, 0.7305, 0.4679], ["Ca", 0.9789, 0.857, 0.9468], ["O", 0.6645, 0.4081, 0.1814], ["O", 0.6622, 0.7118, 0.2511], ["O", 0.8126, 0.895, 0.3141], ["O", 0.9951, 0.6709, 0.8866], ["Ca", 0.9258, 0.9652, 0.4468], ["O", 0.1168, 0.5479, 0.4502], ["Ca", 0.2435, 0.8419, 0.6213], ["O", 0.4105, 0.5684, 0.7328], ["Ca", 0.4825, 0.701, 0.8404], ["O", 0.0094, 0.7919, 0.2631], ["Ca", 0.8794, 0.1008, 0.7283], ["Ca", 0.6815, 0.2686, 0.2935], ["O", 0.7229, 0.2043, 0.7412], ["O", 0.2914, 0.7213, 0.4767], ["O", 0.1237, 0.7057, 0.6529], ["O", 0.8528, 0.9016, 0.7966], ["Ca", 0.0435, 0.5984, 0.0543], ["Ca", 0.9978, 0.8548, 0.6833], ["O", 0.1179, 0.786, 0.0553], ["Ca", 0.5621, 0.4501, 0.8312], ["O", 0.7314, 0.4206, 0.9142], ["O", 0.218, 0.2342, 0.6073], ["O", 0.5115, 0.1576, 0.5939], ["Ca", 0.9914, 0.4852, 0.3348], ["Ca", 0.0242, 0.5776, 0.7338], ["O", 0.8574, 0.8802, 0.093], ["Ca", 0.3659, 0.8119, 0.3356], ["O", 0.8384, 0.2119, 0.3469], ["O", 0.857, 0.5937, 0.0717], ["Ca", 0.1844, 0.385, 0.0764], ["O", 0.3627, 0.0761, 0.1295], ["O", 0.4848, 0.5665, 0.9825], ["Ca", 0.5518, 0.069, 0.0525], ["Ca", 0.3346, 0.6083, 0.1079], ["O", 0.8804, 0.8071, 0.5456], ["Ca", 0.0294, 0.2075, 0.9794], ["Ca", 0.2908, 0.4515, 0.8433], ["Ca", 0.5555, 0.16, 0.7758], ["O", 0.0741, 0.0307, 0.9685], ["O", 0.0643, 0.0833, 0.7371], ["O", 0.4807, 0.0369, 0.8849], ["Ca", 0.7757, 0.2363, 0.9267], ["O", 0.8393, 0.3399, 0.5552], ["O", 0.1817, 0.6403, 0.2208], ["Al", 0.9073, 0.2472, 0.4689], ["Ca", 0.1456, 0.0189, 0.1394], ["Ca", 0.8273, 0.418, 0.0939], ["Ca", 0.5768, 0.7068, 0.0872], ["O", 0.1839, 0.2986, 0.913], ["O", 0.407, 0.904, 0.6924], ["O", 0.6657, 0.728, 0.8648], ["Ca", 0.6323, 0.8974, 0.2538], ["O", 0.1283, 0.8749, 0.8073], ["O", 0.4191, 0.503, 0.2437], ["O", 0.0994, 0.9158, 0.5266], ["O", 0.4951, 0.9302, 0.391], ["O", 0.5762, 0.8916, 0.0767], ["O", 0.1652, 0.2051, 0.15], ["Ca", 0.3347, 0.1938, 0.9266], ["Al", 0.381, 0.9498, 0.827], ["Al", 0.9236, 0.9021, 0.2192], ["Ca", 0.4564, 0.0805, 0.3018], ["O", 0.4368, 0.306, 0.8144], ["O", 0.352, 0.2233, 0.3078], ["O", 0.6548, 0.6642, 0.5533], ["O", 0.2735, 0.0458, 0.8357], ["O", 0.8283, 0.5787, 0.3661], ["O", 0.0271, 0.3093, 0.4131], ["Ca", 0.8371, 0.6968, 0.2073], ["Ca", 0.6605, 0.2761, 0.5699], ["O", 0.3484, 0.4477, 0.5067], ["Ca", 0.7743, 0.5146, 0.544], ["Ca", 0.6423, 0.5351, 0.3078], ["Ca", 0.3754, 0.8889, 0.079], ["Ca", 0.8104, 0.378, 0.7424], ["Ca", 0.1885, 0.7291, 0.8918], ["Ca", 0.1047, 0.2763, 0.7517], ["Ca", 0.2595, 0.5848, 0.6117], ["O", 0.7151, 0.0805, 0.984], ["O", 0.2322, 0.8819, 0.2286]]}, "structure_after_r2scan": {"lattice_angstrom": [[11.68, 0.07, 0.19], [0.07, 12.627, 0.054], [0.19, 0.054, 12.099]], "sites_fractional": [["Ca", 0.6535, 0.9237, 0.8832], ["Ca", 0.5366, 0.5259, 0.5611], ["Ca", 0.4042, 0.3087, 0.6143], ["Al", 0.3437, 0.1776, 0.185], ["Ca", 0.0092, 0.2291, 0.2532], ["O", 0.4214, 0.7342, 0.1692], ["O", 0.1476, 0.4693, 0.6929], ["O", 0.9939, 0.0274, 0.2627], ["Ca", 0.7514, 0.7283, 0.6933], ["Ca", 0.7772, 0.5932, 0.8972], ["O", 0.0289, 0.3936, 0.1434], ["O", 0.6334, 0.077, 0.2428], ["Ca", 0.1724, 0.3867, 0.5167], ["O", 0.9765, 0.1577, 0.5769], ["O", 0.8609, 0.2262, 0.1209], ["O", 0.6293, 0.4262, 0.426], ["O", 0.2199, 0.5915, 0.9398], ["O", 0.6044, 0.3783, 0.6612], ["O", 0.3567, 0.8286, 0.8785], ["Al", 0.1097, 0.0249, 0.8928], ["O", 0.9264, 0.332, 0.8859], ["Ca", 0.4642, 0.3813, 0.333], ["Al", 0.117, 0.7497, 0.1805], ["Ca", 0.4769, 0.0014, 0.611], ["Ca", 0.5259, 0.3977, 0.0643], ["Ca", 0.7766, 0.74, 0.4254], ["Ca", 0.8589, 0.053, 0.096], ["O", 0.8066, 0.5495, 0.7223], ["Ca", 0.2839, 0.5769, 0.3406], ["Ca", 0.1558, 0.0934, 0.626], ["O", 0.4255, 0.2309, 0.0698], ["Ca", 0.068, 0.719, 0.4563], ["Ca", 0.9257, 0.8301, 0.9488], ["O", 0.6594, 0.3872, 0.1871], ["O", 0.6849, 0.7165, 0.2449], ["O", 0.8205, 0.9057, 0.3688], ["O", 0.959, 0.6788, 0.8552], ["Ca", 0.9326, 0.0312, 0.4509], ["O", 0.1253, 0.5484, 0.4501], ["Ca", 0.2506, 0.86, 0.5633], ["O", 0.4167, 0.5629, 0.7176], ["Ca", 0.4688, 0.6854, 0.8404], ["O", 0.0109, 0.7857, 0.2865], ["Ca", 0.8881, 0.0795, 0.7356], ["Ca", 0.7229, 0.2315, 0.2579], ["O", 0.7518, 0.1955, 0.7512], ["O", 0.2744, 0.7268, 0.4395], ["O", 0.1514, 0.7265, 0.6671], ["O", 0.8164, 0.9064, 0.754], ["Ca", 0.0393, 0.5734, 0.0091], ["Ca", 0.9923, 0.841, 0.6817], ["O", 0.0402, 0.7432, 0.0601], ["Ca", 0.5425, 0.4485, 0.8166], ["O", 0.6808, 0.3879, 0.9285], ["O", 0.2275, 0.2532, 0.6285], ["O", 0.5273, 0.1649, 0.5634], ["Ca", 0.0211, 0.4908, 0.3092], ["Ca", 0.0023, 0.5925, 0.6999], ["O", 0.8524, 0.8798, 0.1408], ["Ca", 0.3546, 0.8345, 0.3143], ["O", 0.84, 0.2061, 0.4001], ["O", 0.8403, 0.5742, 0.0656], ["Ca", 0.2194, 0.3776, 0.1139], ["O", 0.3693, 0.0376, 0.1833], ["O", 0.4938, 0.5631, 0.976], ["Ca", 0.5521, 0.074, 0.0795], ["Ca", 0.3341, 0.6052, 0.0854], ["O", 0.9091, 0.7099, 0.5711], ["Ca", 0.0365, 0.2478, 0.0047], ["Ca", 0.2776, 0.464, 0.8276], ["Ca", 0.5686, 0.1914, 0.7538], ["O", 0.0339, 0.0583, 0.0157], ["O", 0.0735, 0.1257, 0.7994], ["O", 0.4915, 0.0209, 0.8126], ["Ca", 0.77, 0.2286, 0.9326], ["O", 0.8642, 0.3626, 0.5709], ["O", 0.1556, 0.6148, 0.2046], ["Al", 0.9352, 0.266, 0.4927], ["Ca", 0.1593, 0.0201, 0.1526], ["Ca", 0.8279, 0.4022, 0.0737], ["Ca", 0.5885, 0.7118, 0.0808], ["O", 0.1915, 0.3308, 0.9309], ["O", 0.3035, 0.9762, 0.6912], ["O", 0.6541, 0.7335, 0.8691], ["Ca", 0.6744, 0.8977, 0.2293], ["O", 0.068, 0.902, 0.8454], ["O", 0.3692, 0.4623, 0.1953], ["O", 0.0746, 0.9368, 0.5426], ["O", 0.4115, 0.941, 0.4554], ["O", 0.5703, 0.8938, 0.0629], ["O", 0.1945, 0.202, 0.1617], ["Ca", 0.3233, 0.2052, 0.9152], ["Al", 0.3528, 0.96, 0.8256], ["Al", 0.9286, 0.9016, 0.264], ["Ca", 0.4796, 0.0844, 0.3661], ["O", 0.4241, 0.3114, 0.8075], ["O", 0.3917, 0.2263, 0.3095], ["O", 0.6607, 0.6599, 0.5461], ["O", 0.2604, 0.0269, 0.9249], ["O", 0.8591, 0.5813, 0.3492], ["O", 0.0408, 0.3227, 0.4031], ["Ca", 0.869, 0.6936, 0.187], ["Ca", 0.6852, 0.2832, 0.5288], ["O", 0.3637, 0.4564, 0.4826], ["Ca", 0.8075, 0.5296, 0.5321], ["Ca", 0.6889, 0.5327, 0.2877], ["Ca", 0.3757, 0.8804, 0.0661], ["Ca", 0.7952, 0.3737, 0.7475], ["Ca", 0.1712, 0.7472, 0.8582], ["Ca", 0.087, 0.3062, 0.7622], ["Ca", 0.2642, 0.5957, 0.5964], ["O", 0.719, 0.0665, 0.9746], ["O", 0.2155, 0.8518, 0.179]]}, "run_times": ["r²SCAN and HSE06 on the channel's crystal in our DFT code (4 atoms): 11 s on 16 vCPUs (Intel Xeon).", "melt, quench and vibrations of the glass with PET-MAD, 6 runs (113 atoms): 914 to 3,038 s each on 4 vCPUs (AMD EPYC, Intel Xeon).", "r²SCAN relaxation of the glass in our DFT code, 6 runs (113 atoms): 83 to 1,224 s each on 16 vCPUs (AMD EPYC, Intel Xeon).", "levels of the glass in our DFT code, once with HSE06 and twice with dielectric-dependent PBE0, 6 runs (113 atoms): 298 to 519 s each on 16 vCPUs (AMD EPYC, Intel Xeon).", "melt and quench of the insulator on the channel with PET-MAD, 10 runs (296 atoms): 811 to 6,843 s each on 16 vCPUs (AMD EPYC, Intel Xeon).", "r²SCAN relaxation of the stack in our DFT code, 10 runs (386 atoms): 426 to 1,309 s each on 16 vCPUs (AMD EPYC, Intel Xeon)."]}